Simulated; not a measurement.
{"formula": "Sn5Se4", "space_group": "P2_1/c", "property": "lattice thermal conductivity", "of": {"temperature_K": 600}, "method": {"name": "the phonons' Boltzmann equation with three-phonon, four-phonon and isotope scattering, and wave-like tunnelling between branches, on forces from r²SCAN+rVV10", "program": "The DFT code, phono3py 4.13 and FourPhonon 1.3, with our own scripts for the force constants", "known_error": "In our tests near 300 K, some in PBEsol, crystals that were too anharmonic for this method or had imaginary modes came out at 0.3 to 4 times the measured value."}, "notes": ["An element's sites are numbered in the order in which the structure lists them.", "Wavevectors q are in the reciprocal axes of the conventional cell.", "The values leave out spin–orbit coupling."], "caution": "Some of these results are doubtful; see the notes after them.", "values": {"conductivity_W_per_m_K": null}, "structure": {"cell": {"a": 7.654, "b": 5.778, "c": 12.435, "beta": 109.32}, "sites": [["Sn", "2a", 0, 0, 0], ["Sn", "4e", 0.1825, 0.173, 0.7028], ["Sn", "4e", 0.3553, 0.7354, 1.0292], ["Se", "4e", 0.0967, 0.1333, 0.372], ["Se", "4e", 0.4298, 0.6148, 0.343]], "relaxed_in": "r²SCAN+rVV10", "starting_structure": "a calculated one from the Open Quantum Materials Database"}, "ground_state": {"method": "r²SCAN+rVV10", "program": "dft", "energy_above_hull_meV_per_atom": 97, "magnetic_order": "none"}, "notes_on_the_results": {"notes": ["The conductivity isn't settled, since in displacements as large as thermal motion's at 600 K the cubic forces are 31.9% of the harmonic ones, and we trust force constants of the lattice at rest only up to 30%. The fitted force constants give no imaginary phonon.", "Its phonons' widths are on average 12.1% of their frequencies, where we trust this perturbation theory only up to 8%. The solution itself came to 0.36 W/(m K), as a mean over directions. That and the figures below may be far off, and count as no values. In our tests, crystals that were too anharmonic mostly came out at 0.4 to 0.9 times their measured conductivities, but CuI at 4 times. The force constants were fitted to the forces in 78 randomly displaced supercells, with Born charges found by perturbation theory with r²SCAN.", "By direction, the solution came to 0.32 W/(m K) along a, 0.35 along b and 0.37 along c, and its principal values are 0.30, 0.35 and 0.44. The lowest lies 23° from a.", "The heat capacity is 1.43 MJ/(m³ K). In displacements as large as classical thermal motion's, the cubic forces are 32% of the harmonic ones. The strongest bonds set that figure, which says little of a loosely held atom. Over all the modes, most of which carry little heat, the phonons' widths are on average 12.1% of their frequencies. Four-phonon collisions make 29% of the scattering of those that carry the heat.", "Half of the heat is carried by phonons below 21 cm⁻¹, and nine tenths below 70, in a spectrum that reaches 204 and whose widest gap runs from 135 to 148. Half is carried by free paths of over 3.6 nm, in modes that hold 0.77% of the heat capacity. Half is carried by phonons that are faster than 1.3 km/s, and half by those that live longer than 2.8 ps. These medians follow whichever modes still carry the heat, so more scattering can raise them.", "By frequency, in steps of 10 cm⁻¹ from zero, the shares of the heat are 14, 34, 17, 9, 6, 5, 5, 2, 2 and 1%, with 4% above 100. By branch, counted from the lowest at each wavevector, the first 6 carry 21, 24, 16, 4, 4 and 3%, and the other 48 together 28%.", "These are the 8 modes with the largest shares of the heat on this mesh of 385 wavevectors, each with its number of equivalent wavevectors, its frequency, speed and lifetime, and their joint share: branch 1 at q = (0, 0, 1/5), ×2, 7 cm⁻¹, 2.2 km/s, 20 ps, 4.1%; branch 3 at q = (0, 0, 1/5), ×2, 16 cm⁻¹, 2.7 km/s, 12 ps, 4.0%; branch 2 at q = (1/7, 0, −1/5), ×2, 13 cm⁻¹, 1.8 km/s, 18 ps, 2.9%; branch 2 at q = (0, 1/11, 1/5), ×4, 12 cm⁻¹, 1.6 km/s, 13 ps, 2.6%; branch 3 at q = (1/7, 0, 0), ×2, 19 cm⁻¹, 2.6 km/s, 7.1 ps, 2.5%; branch 3 at q = (0, 1/11, 0), ×2, 14 cm⁻¹, 2.5 km/s, 8.8 ps, 2.4%; branch 2 at q = (0, 1/11, 0), ×2, 9 cm⁻¹, 1.7 km/s, 18 ps, 2.2%; branch 2 at q = (1/7, 1/11, −1/5), ×4, 15 cm⁻¹, 1.6 km/s, 9.9 ps, 1.9%. The modes nearest Γ also stand for the longer waves that the mesh misses, so their shares, and those of the lowest frequencies, depend on the mesh. The four-phonon rates are sampled at random, so the lifetime and share of a mode that is scattered mostly that way can be far off.", "It would be 21% higher without four-phonon scattering, the same with one isotope of each element, and the same by relaxation times, which treat every collision as resisting the flow. Tunnelling between modes gives 55% of it, or 0.20 W/(m K), which is left out of the shares of the heat above. Our own correction for the longest sound waves, which phono3py's mesh samples poorly, gives 7% of the conductivity. In grains of 100 nm, whose walls scatter every phonon, it is 0.35 W/(m K), or 97% as much. That includes 0.20 W/(m K) of tunnelling, which was calculated again with the walls' scattering added to the modes' widths. Of the heat in those grains, tunnelling aside, half is carried below 24 cm⁻¹ and nine tenths below 75, and the lowest three branches carry 58%. With tunnelling, the conductivity within such a grain is 0.30 W/(m K) along a, 0.34 along b and 0.36 along c. Tunnelling isn't calculated again for the mean values without four-phonon scattering and with one isotope of each element, but is held at 0.20 W/(m K).", "By the fitted force constants, the lowest optical mode at Γ is 20 cm⁻¹, with 70% of its kinetic energy on Sn (38% on Sn2 and 26% on Sn3) and 30% on Se (22% on Se2); and the lowest mode of the waves that double the cell, at q = (1/2, 0, 0), is 10 cm⁻¹, moving the atoms mostly along c, with 69% of its kinetic energy on Sn (34% on Sn2 and 23% on Sn3) and 31% on Se (20% on Se1 and 10% on Se2). Under 40 cm⁻¹ the fit can be off by tens of cm⁻¹, and can hide a weak instability. A mode can be low because its atoms are heavy, so these shares needn't show which atom is held most loosely.", "At 600 K its phonons are strongly damped. Heat then also shifts their frequencies, which is left out, and can change the value by a third or more.", "A separate calculation of its harmonic spectrum, by frozen waves, found no imaginary mode at its own wavevectors.", "The remaining notes are on the crystal's structure and ground state.", "The crystal's relaxation moved far from the starting structure.", "In r²SCAN+rVV10, a gap as narrow as this crystal's is often half the real one, or less."]}, "run_times": {"this_property": ["Drawing of randomly displaced supercells: 2 s on 4 vCPUs (AMD EPYC).", "r²SCAN+rVV10 single point, 62 runs: from 27 s (54 atoms, 16 k-points) to 3.0 min (90 atoms, 30 k-points) on 16 vCPUs, summing to 69 min.", "r²SCAN+rVV10 single point, 16 runs: from 2.0 min to 5.8 min (both of those: 72 atoms, 12 k-points) on 4 vCPUs, summing to 58 min.", "r²SCAN+rVV10 single point, 4 runs: from 4 s (72 atoms, 12 k-points) to 5 s (90 atoms, 12 k-points) on one H100 GPU, summing to 18 s.", "r²SCAN DFPT permittivity and Born charges with their ground state (18 atoms, 80 k-points, further k-points of its own for the field's response): 4.7 min on 16 vCPUs (AMD EPYC).", "phono3py and FourPhonon, phonon Boltzmann transport with three-phonon scattering and randomly sampled four-phonon processes, after a fit of force constants to given forces (18 atoms, 385 three-phonon q-points): 6.4 min on 16 vCPUs (AMD EPYC).", "Together these used 25 vCPU-hours and 18 s of an H100."]}}